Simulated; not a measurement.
{"formula": "SrAu8Al4", "space_group": "I4/mmm", "property": "Mössbauer parameters", "of": {"nucleus": "197Au"}, "method": {"name": "r²SCAN", "program": "dft", "known_error": "Those of linear gold(I) were 11 to 38% too small, and those of square-planar gold(III) up to 1.9 mm/s off, most of all where the measured one is near zero."}, "notes": ["Spin–orbit coupling is left out, which can move the gradients at and beside Au. In our tests it moved some heavy elements' by next to nothing, and Bi's in Bi₂Se₃ by over half.", "The line was fitted to shifts from −1.47 to +2.45 mm/s, so one outside that range may be further off."], "caution": "Some of these results are doubtful; see the notes after them.", "values": {"sites": {"Au1": {"isomer_shift_mm_per_s": null, "quadrupole_splitting_mm_per_s": 1.29, "Vzz_1e21_V_per_m2": 11.5, "asymmetry": 0.58, "Vzz_axis": "at right angles to c (along its bonds to Au and Sr)"}, "Au2": {"isomer_shift_mm_per_s": null, "quadrupole_splitting_mm_per_s": -0.69, "Vzz_1e21_V_per_m2": -6.54, "asymmetry": 0.06, "Vzz_axis": "at right angles to c"}}}, "structure": {"cell": {"a": 9.179, "c": 5.556}, "sites": [["Sr", "2a", 0, 0, 0], ["Au", "8i", 0.3305, 0, 0], ["Au", "8j", 0.2775, 0.5, 0], ["Al", "8f", 0.25, 0.25, 0.25]], "relaxed_in": "r²SCAN", "starting_structure": "a calculated one from the Alexandria database"}, "ground_state": {"method": "r²SCAN", "program": "dft", "energy_above_hull_meV_per_atom": 26, "magnetic_order": "none"}, "notes_on_the_results": {"notes": ["The parameters are for atoms at rest. Velocities are for the γ ray of 77.3 keV. The splitting has the sign of eQVzz, for the ground level's tabulated quadrupole moment Q of +547 mb (Stone, IAEA, INDC(NDS)-0833, 2021). A site's number counts its element's sites in the structure's order.", "At Au1 the isomer shift comes out as +2.46 mm/s.", "At Au2 the isomer shift comes out as +2.11 mm/s.", "At Au2, a coarser mesh of k-points changes the quadrupole splitting by 0.07 mm/s.", "By Löwdin's projections in the DFT code, Au1's d orbitals hold 9.68 electrons, and dxy + dx²−y² − (dxz + dyz)/2 − dz² is −0.05, with z along the axis of Vzz; Au2's d orbitals hold 9.65 electrons, and dxy + dx²−y² − (dxz + dyz)/2 − dz² is +0.07, with z along the axis of Vzz. These counts move charge from anions to cations, so they compare only between sites with like neighbours, and to about 0.03 electron. A positive imbalance makes Vzz more positive, but uneven p orbitals, which aren't counted, often outweigh it.", "The isomer shift is against a source in Pt, from the density at the nucleus by a straight line that is fitted to the measured shifts of 12 sites. It misses those by nearly a fifth of their range, so the shift isn't given as a value."]}, "run_times": {"this_property": ["r²SCAN single point with electric field gradients (13 atoms, 864 k-points): 77 s on 4 vCPUs (Intel Xeon).", "r²SCAN single point with electric field gradients on a coarser k-mesh as a check (13 atoms, 384 k-points): 26 s on 4 vCPUs (Intel Xeon).", "r²SCAN single point (13 atoms, 384 k-points): 32 s on 4 vCPUs (AMD EPYC).", "Together these used 9.0 vCPU-minutes."]}}